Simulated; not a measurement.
{"formula": "Mn3Ru4Ga", "space_group": "Pmmm", "property": "electric field gradients and quadrupole couplings", "method": {"name": "r²SCAN", "program": "dft", "known_error": "In our tests on 74 crystals, none a known magnet or with a U, 83 quadrupole couplings lay typically 10% from the measured ones, but small ones can be far off, and in four salts with nearly degenerate d orbitals Fe's Mössbauer splittings were mostly 1.6 to 3 times too large."}, "notes": ["The gradients are for atoms at rest. Vzz is the tensor's principal value of largest size. A coupling is the size of eQVzz/h, for the isotope's tabulated quadrupole moment Q (Stone, IAEA, INDC(NDS)-0833, 2021). A site's number counts its element's sites in the structure's order.", "The gradients are those of the magnetic state, whose order, uneven filling of the orbitals or slight distortion can give a site a gradient or an asymmetry that the structure's symmetry forbids. Where it makes a site's atoms differ, the largest is given. An NQR line leaves out the hyperfine field of that order, which would split it.", "The remaining notes are on the crystal's structure and ground state.", "r²SCAN can give a metal moments that are too large, or that the real one lacks, and can choose the wrong order.", "r²SCAN's large moments on Mn made several metals' volumes over 5% too large in our tests."], "caution": "Some of these results are doubtful; see the notes after them.", "values": {"sites": {"Mn1": {"Vzz_1e21_V_per_m2": 0.78, "asymmetry": 0.21, "isotope": "55Mn", "quadrupole_coupling_size_MHz": 6.22, "highest_NQR_line_MHz": 1.85}, "Mn2": {"Vzz_1e21_V_per_m2": -0.29, "asymmetry": 0.24, "isotope": "55Mn", "quadrupole_coupling_size_MHz": 2.3, "highest_NQR_line_MHz": 0.682}, "Ru1": {"Vzz_1e21_V_per_m2": 2.09, "asymmetry": 0.08, "isotope": "101Ru", "quadrupole_coupling_size_MHz": 23.3, "highest_NQR_line_MHz": 6.97}, "Ru2": {"Vzz_1e21_V_per_m2": -3.05, "asymmetry": 0.59, "isotope": "101Ru", "quadrupole_coupling_size_MHz": 33.9, "highest_NQR_line_MHz": 9.61}, "Ru3": {"Vzz_1e21_V_per_m2": 1.99, "asymmetry": 0.56, "isotope": "101Ru", "quadrupole_coupling_size_MHz": 22.1, "highest_NQR_line_MHz": 6.29}, "Ga": {"Vzz_1e21_V_per_m2": -2.32, "asymmetry": 0.9, "Vzz_axis": "along b", "isotope": "69Ga", "quadrupole_coupling_size_MHz": 9.57, "highest_NQR_line_MHz": 5.39}}}, "structure": {"cell": {"a": 3.03, "b": 4.2, "c": 8.412}, "sites": [["Mn", "1a", 0, 0, 0], ["Mn", "2r", 0, 0.5, 0.2497], ["Ru", "1f", 0.5, 0.5, 0], ["Ru", "1h", 0.5, 0.5, 0.5], ["Ru", "2s", 0.5, 0, 0.2454], ["Ga", "1c", 0, 0, 0.5]], "relaxed_in": "r²SCAN", "starting_structure": "a calculated one from the Alexandria database"}, "ground_state": {"method": "r²SCAN", "program": "dft", "energy_above_hull_meV_per_atom": 26, "magnetic_order": "ferrimagnetic"}, "notes_on_the_results": {"notes": ["By Löwdin's projections, Ga's p orbital along the axis of Vzz holds 0.87 electrons, and the two across it 0.81 each on average. These counts move charge from anions to cations, so they compare only between sites with like neighbours, and to about 0.03 electron. In our tests an imbalance of under 0.2 electron followed the gradient poorly.", "At Mn1, Mn2, Ru1, Ru2 and Ru3, a coarser mesh of k-points may change the gradient by up to a quarter, or by 0.04 × 10²¹ V/m² where it is small.", "Where the asymmetry is near 1, Vzz's sign and axis say little."]}, "run_times": {"this_property": ["r²SCAN single point with electric field gradients, 2 runs (8 atoms, spin-polarised): 51 s (1,728 k-points) and 86 s (3,528 k-points) on 16 vCPUs (AMD EPYC).", "r²SCAN single point (8 atoms, 800 k-points, spin-polarised): 35 s on 16 vCPUs (Intel Xeon).", "Together these used 46 vCPU-minutes."]}}